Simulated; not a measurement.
{"material": "Hg₀.₀₆₂₅Mg₀.₉₃₇₅S₀.₆₂₅Te₀.₃₇₅/In₀.₈₁₂₅Al₀.₁₈₇₅As on InP(110)", "family": "junctions between semiconductors of different families", "design": {"substrate": "InP", "face": "110", "first": "Hg0.0625Mg0.9375S0.625Te0.375", "second": "In0.8125Al0.1875As"}, "junction": "Hg₀.₀₆₂₅Mg₀.₉₃₇₅S₀.₆₂₅Te₀.₃₇₅/In₀.₈₁₂₅Al₀.₁₈₇₅As on InP(110)", "substrate": "InP", "face": "110", "method": "VASP. Each layer is strained to the substrate's lattice and relaxed in r²SCAN+rVV10. Its band edges are HSE06's, plus the shift that spin–orbit coupling gives the valence edge in r²SCAN. A superlattice of the two, relaxed in r²SCAN, lines them up. An alloy's conduction edge is the centre of its lowest unfolded valley. Its valence edge comes from the centre of its cell's three top levels, split again by the standard three-band formula, with its parents' calculated splitting under this strain and the cell's own strength of spin–orbit coupling.", "check_against_measurements": {"summary": "Against 14 measured junctions between families, the barrier for holes missed by 0.38 eV on average and by up to 0.75. Ten have germanium or its tin alloy as one side, six of them from one laboratory, and all ten steps came out too large in size. Only two join a III–V to a II–VI, and both came out about 0.2 eV too small. The other two, with silicon and copper chloride, came out 0.6 eV too small, and silicon-rich layers were left out of these rules after that was seen. Ten were measured on (001), where the offset depends on the interface's make-up, and all were calculated on (110). Barriers for electrons missed by 0.34 on average, their changes were no better than predicting none, and the gaps weren't scored.", "properties": {"barrier for holes": {"bar": "missed, with values 0.38 eV off on average against a bar of 0.34, though its error in a change is 0.17 where predicting no change has 0.49", "least_change_taken_as_resolved": "0.65 eV"}}, "failed": {"barrier for electrons": "an error in a change of 0.34 eV, against a bar of 0.17 and 0.33 for predicting no change"}}, "limits": "The atoms are at rest and the interfaces abrupt. Each layer is taken as coherent and uniform, whether or not it could be grown so. This method's gaps are mostly too small, by up to about 0.3 eV in cubic III–V compounds, 0.5 in cubic II–VI ones and 0.9 in ZnO, so it can close a narrow gap that is really open. Real interfaces between families mix and dope each other, which is left out. Against the centre of the top levels in cells of 256 atoms, in r²SCAN without spin–orbit coupling, an alloy's valence edge was mostly within 0.04 eV, but up to 0.12 too low in alloys of very unlike anions, whose highest, partly localised level lay up to 0.18 above it. The small cell also mixes the valleys, so the conduction edge can lie 0.3 eV above the cell's lowest level, and is then uncertain by about 0.1.", "definition": "A barrier is the step in energy that a carrier meets in passing from the first layer into the second, as the mean of the superlattice's two interfaces. For electrons it is the second layer's conduction edge less the first's, and for holes the first layer's valence edge less the second's.", "barriers_eV": {"HSE06": {"electrons": -0.884, "holes": -0.961}, "HSE06 with spin–orbit coupling": {"electrons": -0.884, "holes": -0.926}}, "alignment_as_calculated": "of type I, with both carriers in the second layer", "first_layer": {"material": "Hg0.0625Mg0.9375S0.625Te0.375", "cell": "one special quasirandom structure of 32 atoms", "unstrained_a_by_Vegards_law_A": 5.961, "mean_strain_in_plane_percent": -1.27, "strain_along_growth_axis_percent": 1.06, "mean_tensile_stress_in_plane_GPa": -0.6, "mean_bond_lengths_A": {"Hg–S": 2.614, "Hg–Te": 2.771, "Mg–S": 2.47, "Mg–Te": 2.744}, "band_gap_eV": {"HSE06": 2.7, "HSE06 with spin–orbit coupling": 2.583}, "HSE06_valleys_above_conduction_edge_eV": {"Γ": [0.0], "X": [0.56, 0.57, 0.5], "Δ": [0.73, 0.73, 0.66], "L": [1.45, 1.44, 1.32, 1.3]}, "splitting_of_top_two_valence_bands_from_its_parents_under_this_strain_eV": 0.089, "small_cells_own_highest_level_above_the_valence_edge_eV": 0.097, "structure_before_relaxing": {"cell_A": [[8.323, 0.0, 0.0], [0.0, 11.77, 0.0], [0.0, 0.0, 8.495]], "symbols": ["Hg", "Te", "Mg", "Te", "Mg", "S", "Mg", "S", "Mg", "S", "Mg", "S", "Mg", "S", "Mg", "S", "Mg", "Te", "Mg", "Te", "Mg", "S", "Mg", "Te", "Mg", "S", "Mg", "Te", "Mg", "S", "Mg", "S"], "positions_A": [[0.0, 0.0, 1.062], [0.0, 1.471, 3.186], [2.081, 2.942, 3.186], [2.081, 4.414, 1.062], [0.0, 0.0, 5.31], [0.0, 1.471, 7.433], [2.081, 2.942, 7.433], [2.081, 4.414, 5.31], [0.0, 5.885, 1.062], [0.0, 7.356, 3.186], [2.081, 8.828, 3.186], [2.081, 10.299, 1.062], [0.0, 5.885, 5.31], [0.0, 7.356, 7.433], [2.081, 8.828, 7.433], [2.081, 10.299, 5.31], [4.161, 0.0, 1.062], [4.161, 1.471, 3.186], [6.242, 2.942, 3.186], [6.242, 4.414, 1.062], [4.161, 0.0, 5.31], [4.161, 1.471, 7.433], [6.242, 2.942, 7.433], [6.242, 4.414, 5.31], [4.161, 5.885, 1.062], [4.161, 7.356, 3.186], [6.242, 8.828, 3.186], [6.242, 10.299, 1.062], [4.161, 5.885, 5.31], [4.161, 7.356, 7.433], [6.242, 8.828, 7.433], [6.242, 10.299, 5.31]]}, "structure_after_relaxing": {"cell_A": [[8.323, 0.0, 0.0], [0.0, 11.77, 0.0], [0.0, 0.0, 8.519]], "symbols": ["Hg", "Te", "Mg", "Te", "Mg", "S", "Mg", "S", "Mg", "S", "Mg", "S", "Mg", "S", "Mg", "S", "Mg", "Te", "Mg", "Te", "Mg", "S", "Mg", "Te", "Mg", "S", "Mg", "Te", "Mg", "S", "Mg", "S"], "positions_A": [[0.1, -0.03, 0.99], [0.09, 1.393, 3.352], [2.141, 3.215, 3.351], [2.083, 4.507, 0.954], [0.006, -0.297, 5.534], [0.062, 1.387, 7.321], [2.08, 2.84, 7.222], [2.088, 4.533, 5.388], [0.012, 6.295, 1.074], [0.068, 7.477, 3.275], [2.085, 8.933, 3.235], [2.137, 10.091, 1.022], [0.18, 6.072, 5.338], [0.068, 7.441, 7.389], [2.083, 8.824, 7.441], [2.092, 10.176, 5.394], [3.926, -0.039, 0.856], [4.116, 1.318, 3.234], [6.239, 3.002, 3.152], [6.246, 4.533, 0.931], [4.162, -0.251, 5.501], [4.097, 1.357, 7.369], [6.244, 2.622, 7.415], [6.241, 4.521, 5.393], [4.154, 6.297, 1.076], [4.097, 7.466, 3.28], [6.242, 8.711, 3.409], [6.165, 10.112, 1.025], [3.985, 6.075, 5.341], [4.098, 7.435, 7.389], [6.244, 8.604, 7.266], [6.24, 10.163, 5.391]]}}, "second_layer": {"material": "In0.8125Al0.1875As", "cell": "one special quasirandom structure of 32 atoms", "unstrained_a_by_Vegards_law_A": 6.007, "mean_strain_in_plane_percent": -2.03, "strain_along_growth_axis_percent": 1.42, "mean_tensile_stress_in_plane_GPa": -2.5, "mean_bond_lengths_A": {"Al–As": 2.456, "In–As": 2.609}, "band_gap_eV": {"HSE06": 0.855, "HSE06 with spin–orbit coupling": 0.773}, "HSE06_valleys_above_conduction_edge_eV": {"Γ": [0.0], "L": [1.05, 1.05, 0.72, 0.72], "X": [1.2, 1.17, 0.91], "Δ": [1.26, 1.25, 1.02]}, "splitting_of_top_two_valence_bands_from_its_parents_under_this_strain_eV": 0.125, "small_cells_own_highest_level_above_the_valence_edge_eV": -0.003, "structure_before_relaxing": {"cell_A": [[8.323, 0.0, 0.0], [0.0, 11.77, 0.0], [0.0, 0.0, 8.6]], "symbols": ["In", "As", "In", "As", "In", "As", "In", "As", "In", "As", "In", "As", "In", "As", "In", "As", "In", "As", "In", "As", "Al", "As", "Al", "As", "In", "As", "In", "As", "Al", "As", "In", "As"], "positions_A": [[0.0, 0.0, 1.075], [0.0, 1.471, 3.225], [2.081, 2.942, 3.225], [2.081, 4.414, 1.075], [0.0, 0.0, 5.375], [0.0, 1.471, 7.525], [2.081, 2.942, 7.525], [2.081, 4.414, 5.375], [0.0, 5.885, 1.075], [0.0, 7.356, 3.225], [2.081, 8.828, 3.225], [2.081, 10.299, 1.075], [0.0, 5.885, 5.375], [0.0, 7.356, 7.525], [2.081, 8.828, 7.525], [2.081, 10.299, 5.375], [4.161, 0.0, 1.075], [4.161, 1.471, 3.225], [6.242, 2.942, 3.225], [6.242, 4.414, 1.075], [4.161, 0.0, 5.375], [4.161, 1.471, 7.525], [6.242, 2.942, 7.525], [6.242, 4.414, 5.375], [4.161, 5.885, 1.075], [4.161, 7.356, 3.225], [6.242, 8.828, 3.225], [6.242, 10.299, 1.075], [4.161, 5.885, 5.375], [4.161, 7.356, 7.525], [6.242, 8.828, 7.525], [6.242, 10.299, 5.375]]}, "structure_after_relaxing": {"cell_A": [[8.323, 0.0, 0.0], [0.0, 11.77, 0.0], [0.0, 0.0, 8.616]], "symbols": ["In", "As", "In", "As", "In", "As", "In", "As", "In", "As", "In", "As", "In", "As", "In", "As", "In", "As", "In", "As", "Al", "As", "Al", "As", "In", "As", "In", "As", "Al", "As", "In", "As"], "positions_A": [[-0.016, 0.046, 1.052], [-0.0, 1.483, 3.235], [2.122, 2.962, 3.271], [2.09, 4.368, 1.079], [-0.014, 0.05, 5.403], [-0.097, 1.572, 7.527], [2.118, 2.958, 7.502], [2.176, 4.487, 5.387], [-0.028, 5.871, 1.06], [-0.008, 7.336, 3.238], [2.123, 8.842, 3.272], [2.092, 10.281, 1.072], [-0.025, 5.878, 5.401], [0.001, 7.367, 7.532], [2.121, 8.854, 7.503], [2.18, 10.4, 5.396], [4.176, 0.053, 1.056], [4.165, 1.363, 3.334], [6.203, 2.97, 3.267], [6.225, 4.276, 0.973], [4.178, 0.039, 5.401], [4.261, 1.452, 7.432], [6.204, 2.95, 7.505], [6.142, 4.393, 5.491], [4.183, 5.882, 1.062], [4.175, 7.217, 3.338], [6.204, 8.842, 3.27], [6.23, 10.254, 1.077], [4.182, 5.865, 5.403], [4.16, 7.246, 7.433], [6.202, 8.847, 7.501], [6.144, 10.374, 5.385]]}}, "superlattice_before_relaxing": {"cell_A": [[8.323, 0.0, 0.0], [0.0, 11.77, 0.0], [0.0, 0.0, 34.271]], "symbols": ["Hg", "Te", "Mg", "Te", "Mg", "S", "Mg", "S", "Mg", "S", "Mg", "S", "Mg", "S", "Mg", "S", "Mg", "Te", "Mg", "Te", "Mg", "S", "Mg", "Te", "Mg", "S", "Mg", "Te", "Mg", "S", "Mg", "S", "Hg", "Te", "Mg", "Te", "Mg", "S", "Mg", "S", "Mg", "S", "Mg", "S", "Mg", "S", "Mg", "S", "Mg", "Te", "Mg", "Te", "Mg", "S", "Mg", "Te", "Mg", "S", "Mg", "Te", "Mg", "S", "Mg", "S", "In", "As", "In", "As", "In", "As", "In", "As", "In", "As", "In", "As", "In", "As", "In", "As", "In", "As", "In", "As", "Al", "As", "Al", "As", "In", "As", "In", "As", "Al", "As", "In", "As", "In", "As", "In", "As", "In", "As", "In", "As", "In", "As", "In", "As", "In", "As", "In", "As", "In", "As", "In", "As", "Al", "As", "Al", "As", "In", "As", "In", "As", "Al", "As", "In", "As"], "positions_A": [[0.1, 11.74, 0.99], [0.09, 1.393, 3.352], [2.141, 3.215, 3.351], [2.083, 4.507, 0.954], [0.006, 11.473, 5.534], [0.062, 1.387, 7.321], [2.08, 2.84, 7.222], [2.088, 4.533, 5.388], [0.012, 6.295, 1.074], [0.068, 7.477, 3.275], [2.085, 8.933, 3.235], [2.137, 10.091, 1.022], [0.18, 6.072, 5.338], [0.068, 7.441, 7.389], [2.083, 8.824, 7.441], [2.092, 10.176, 5.394], [3.926, 11.731, 0.856], [4.116, 1.318, 3.234], [6.239, 3.002, 3.152], [6.246, 4.533, 0.931], [4.162, 11.519, 5.501], [4.097, 1.357, 7.369], [6.244, 2.622, 7.415], [6.241, 4.521, 5.393], [4.154, 6.297, 1.076], [4.097, 7.466, 3.28], [6.242, 8.711, 3.409], [6.165, 10.112, 1.025], [3.985, 6.075, 5.341], [4.098, 7.435, 7.389], [6.244, 8.604, 7.266], [6.24, 10.163, 5.391], [0.1, 11.74, 9.509], [0.09, 1.393, 11.871], [2.141, 3.215, 11.871], [2.083, 4.507, 9.473], [0.006, 11.473, 14.054], [0.062, 1.387, 15.84], [2.08, 2.84, 15.742], [2.088, 4.533, 13.908], [0.012, 6.295, 9.594], [0.068, 7.477, 11.794], [2.085, 8.933, 11.754], [2.137, 10.091, 9.542], [0.18, 6.072, 13.858], [0.068, 7.441, 15.908], [2.083, 8.824, 15.961], [2.092, 10.176, 13.914], [3.926, 11.731, 9.376], [4.116, 1.318, 11.753], [6.239, 3.002, 11.672], [6.246, 4.533, 9.45], [4.162, 11.519, 14.021], [4.097, 1.357, 15.889], [6.244, 2.622, 15.934], [6.241, 4.521, 13.913], [4.154, 6.297, 9.595], [4.097, 7.466, 11.799], [6.242, 8.711, 11.929], [6.165, 10.112, 9.544], [3.985, 6.075, 13.861], [4.098, 7.435, 15.908], [6.244, 8.604, 15.785], [6.24, 10.163, 13.911], [8.307, 0.046, 18.091], [8.323, 1.483, 20.273], [2.122, 2.962, 20.31], [2.09, 4.368, 18.118], [8.309, 0.05, 22.442], [8.226, 1.572, 24.565], [2.118, 2.958, 24.541], [2.176, 4.487, 22.426], [8.295, 5.871, 18.099], [8.315, 7.336, 20.277], [2.123, 8.842, 20.31], [2.092, 10.281, 18.111], [8.298, 5.878, 22.44], [0.001, 7.367, 24.571], [2.121, 8.854, 24.542], [2.18, 10.4, 22.435], [4.176, 0.053, 18.095], [4.165, 1.363, 20.373], [6.203, 2.97, 20.305], [6.225, 4.276, 18.012], [4.178, 0.039, 22.44], [4.261, 1.452, 24.471], [6.204, 2.95, 24.543], [6.142, 4.393, 22.53], [4.183, 5.882, 18.101], [4.175, 7.217, 20.377], [6.204, 8.842, 20.308], [6.23, 10.254, 18.116], [4.182, 5.865, 22.442], [4.16, 7.246, 24.472], [6.202, 8.847, 24.54], [6.144, 10.374, 22.424], [8.307, 0.046, 26.707], [8.323, 1.483, 28.89], [2.122, 2.962, 28.926], [2.09, 4.368, 26.734], [8.309, 0.05, 31.058], [8.226, 1.572, 33.182], [2.118, 2.958, 33.157], [2.176, 4.487, 31.042], [8.295, 5.871, 26.715], [8.315, 7.336, 28.893], [2.123, 8.842, 28.927], [2.092, 10.281, 26.727], [8.298, 5.878, 31.056], [0.001, 7.367, 33.187], [2.121, 8.854, 33.158], [2.18, 10.4, 31.051], [4.176, 0.053, 26.711], [4.165, 1.363, 28.989], [6.203, 2.97, 28.922], [6.225, 4.276, 26.628], [4.178, 0.039, 31.056], [4.261, 1.452, 33.087], [6.204, 2.95, 33.16], [6.142, 4.393, 31.146], [4.183, 5.882, 26.717], [4.175, 7.217, 28.993], [6.204, 8.842, 28.925], [6.23, 10.254, 26.732], [4.182, 5.865, 31.058], [4.16, 7.246, 33.088], [6.202, 8.847, 33.156], [6.144, 10.374, 31.04]]}, "superlattice_after_relaxing": {"cell_A": [[8.323, 0.0, 0.0], [0.0, 11.77, 0.0], [0.0, 0.0, 34.271]], "symbols": ["Hg", "Te", "Mg", "Te", "Mg", "S", "Mg", "S", "Mg", "S", "Mg", "S", "Mg", "S", "Mg", "S", "Mg", "Te", "Mg", "Te", "Mg", "S", "Mg", "Te", "Mg", "S", "Mg", "Te", "Mg", "S", "Mg", "S", "Hg", "Te", "Mg", "Te", "Mg", "S", "Mg", "S", "Mg", "S", "Mg", "S", "Mg", "S", "Mg", "S", "Mg", "Te", "Mg", "Te", "Mg", "S", "Mg", "Te", "Mg", "S", "Mg", "Te", "Mg", "S", "Mg", "S", "In", "As", "In", "As", "In", "As", "In", "As", "In", "As", "In", "As", "In", "As", "In", "As", "In", "As", "In", "As", "Al", "As", "Al", "As", "In", "As", "In", "As", "Al", "As", "In", "As", "In", "As", "In", "As", "In", "As", "In", "As", "In", "As", "In", "As", "In", "As", "In", "As", "In", "As", "In", "As", "Al", "As", "Al", "As", "In", "As", "In", "As", "Al", "As", "In", "As"], "positions_A": [[0.058, 11.891, 0.811], [0.072, 1.237, 3.405], [2.092, 3.045, 3.52], [2.086, 4.484, 1.189], [0.007, 11.405, 5.625], [0.047, 1.332, 7.398], [2.078, 2.766, 7.33], [2.084, 4.448, 5.494], [-0.017, 6.226, 1.248], [0.062, 7.421, 3.403], [2.076, 8.894, 3.267], [2.081, 10.121, 1.074], [0.181, 5.98, 5.433], [0.064, 7.363, 7.463], [2.083, 8.746, 7.503], [2.085, 10.096, 5.462], [3.935, 11.681, 0.914], [4.091, 1.216, 3.327], [6.24, 2.831, 3.173], [6.227, 4.424, 0.949], [4.151, 11.435, 5.591], [4.097, 1.287, 7.453], [6.231, 2.584, 7.443], [6.232, 4.44, 5.37], [4.168, 6.248, 1.207], [4.094, 7.428, 3.377], [6.243, 8.657, 3.503], [6.188, 10.127, 1.153], [3.974, 5.992, 5.413], [4.097, 7.353, 7.454], [6.241, 8.529, 7.333], [6.236, 10.099, 5.482], [0.072, 11.681, 9.585], [0.069, 1.318, 11.962], [2.137, 3.106, 11.958], [2.081, 4.418, 9.574], [0.01, 11.391, 14.133], [0.045, 1.33, 15.926], [2.088, 2.784, 15.809], [2.095, 4.466, 13.963], [0.018, 6.207, 9.645], [0.073, 7.408, 11.827], [2.097, 8.853, 11.766], [2.126, 10.033, 9.585], [0.183, 5.985, 13.851], [0.039, 7.327, 15.923], [2.086, 8.685, 15.938], [2.093, 10.081, 13.926], [3.929, 11.654, 9.46], [4.109, 1.223, 11.849], [6.216, 2.917, 11.733], [6.244, 4.452, 9.507], [4.168, 11.42, 14.115], [4.135, 1.34, 15.935], [6.253, 2.626, 16.025], [6.248, 4.457, 13.965], [4.146, 6.205, 9.642], [4.102, 7.385, 11.842], [6.244, 8.63, 11.999], [6.156, 10.03, 9.617], [3.997, 5.993, 13.887], [4.14, 7.343, 15.955], [6.255, 8.616, 15.935], [6.247, 10.075, 13.98], [8.342, -0.009, 18.155], [8.321, 1.596, 20.2], [2.127, 3.082, 20.172], [2.095, 4.332, 17.884], [8.31, 0.14, 22.361], [8.23, 1.654, 24.49], [2.12, 3.046, 24.455], [2.18, 4.566, 22.327], [8.339, 5.861, 18.083], [8.322, 7.426, 20.191], [2.132, 8.931, 20.261], [2.092, 10.229, 17.992], [8.303, 5.966, 22.363], [0.006, 7.451, 24.502], [2.119, 8.947, 24.495], [2.183, 10.49, 22.382], [4.156, -0.008, 18.159], [4.171, 1.47, 20.315], [6.204, 3.106, 20.278], [6.242, 4.335, 17.981], [4.182, 0.13, 22.375], [4.265, 1.538, 24.409], [6.21, 3.035, 24.5], [6.143, 4.488, 22.509], [4.159, 5.864, 18.1], [4.183, 7.303, 20.309], [6.209, 8.949, 20.184], [6.244, 10.255, 17.928], [4.181, 5.954, 22.379], [4.156, 7.339, 24.405], [6.206, 8.931, 24.45], [6.146, 10.455, 22.328], [8.311, 0.124, 26.628], [8.321, 1.571, 28.801], [2.122, 3.048, 28.837], [2.093, 4.462, 26.649], [8.32, 0.136, 30.966], [8.256, 1.684, 33.064], [2.183, 3.008, 33.019], [2.185, 4.581, 30.952], [8.3, 5.971, 26.666], [8.315, 7.405, 28.873], [2.122, 8.917, 28.899], [2.093, 10.357, 26.691], [8.309, 5.973, 31.078], [0.011, 7.413, 33.235], [2.116, 8.885, 33.075], [2.192, 10.499, 31.019], [4.177, 0.13, 26.644], [4.169, 1.456, 28.909], [6.207, 3.067, 28.844], [6.228, 4.378, 26.566], [4.174, 0.161, 30.991], [4.264, 1.436, 33.088], [6.17, 2.968, 32.995], [6.139, 4.488, 31.061], [4.184, 5.98, 26.656], [4.185, 7.307, 28.938], [6.216, 8.933, 28.849], [6.234, 10.333, 26.647], [4.176, 5.973, 31.023], [4.136, 7.262, 33.092], [6.195, 8.81, 32.943], [6.14, 10.484, 30.955]]}, "run_times": ["r²SCAN+rVV10 relaxation of a strained layer in VASP, 2 runs (32 atoms): 1,580 to 6,980 s each on 16 vCPUs (AMD EPYC, Intel Xeon).", "r²SCAN and HSE06 levels of a strained layer in VASP, 2 runs (32 atoms): 1,394 to 1,874 s each on 16 vCPUs (AMD EPYC, Intel Xeon).", "r²SCAN levels of a strained layer, without and with spin–orbit coupling, in VASP, 2 runs (32 atoms): 514 to 645 s each on 16 vCPUs (AMD EPYC).", "r²SCAN relaxation of the superlattice in VASP (128 atoms): 2,991 s on 60 vCPUs (AMD EPYC)."]}